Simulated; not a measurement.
{"formula": "Na2PSe2S", "space_group": "C2/m", "property": "Bader charges", "method": {"name": "r²SCAN+rVV10, with Bader's analysis of the density", "program": "our DFT code", "known_error": "In our tests on over 100 crystals, our DFT code's and VASP's mean charges of an element differed by 0.01 e in the median, and by about 0.3 e at most, in perchlorates, where our DFT code's match a calculation with all the electrons."}, "notes": ["A Bader charge is not an oxidation state: in a salt it's usually smaller, and in an alloy it also counts how the atoms share the space.", "Our own script averages the atoms' charges, and gives any maximum of the density on a bond between two like atoms of a non-metal or metalloid to those atoms.", "The remaining notes are on the crystal's structure and ground state.", "The gap in r²SCAN+rVV10 is typically 20 to 30% too narrow, by our tests."], "structure": {"cell": {"a": 6.804, "b": 11.726, "c": 7.729, "beta": 108.3}, "sites": [["Na", "4g", 0, 0.16, 0], ["Na", "4h", 0, 0.3319, 0.5], ["P", "4i", 0.4479, 0, 0.8444], ["Se", "8j", 0.2364, 0.3455, 0.2376], ["S", "4i", 0.2933, 0, 0.2335]], "relaxed_in": "r²SCAN+rVV10", "starting_structure": "a calculated one, made by putting other elements into a structure from the Materials Project or the Crystallography Open Database and relaxing it with the learned potential PET-OMat"}, "values": {"mean_charges_e": {"Na": 0.86, "P": 0.75, "Se": -0.74, "S": -0.98}, "mean_basin_volumes_Å3": {"Na": 9.6, "P": 13.6, "Se": 39.2, "S": 34.4}}, "ground_state": {"method": "r²SCAN+rVV10", "program": "our DFT code", "energy_above_hull_meV_per_atom": 7, "magnetic_order": "none"}, "run_times": {"this_property": ["Our DFT code, r²SCAN+rVV10 single point with Bader charges (12 atoms, 180 k-points): 5 s on 16 vCPUs (AMD EPYC)."]}}